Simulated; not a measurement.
{"formula": "Nd2Be2SiO7", "space_group": "P-42_1m", "property": "piezoelectric response", "method": {"name": "r²SCAN, from the Berry phases and stresses of strained cells, the Born charges and the vibrations at Γ, at 0 K", "program": "our DFT code", "known_error": "In our tests of r²SCAN on three crystals like wurtzite, d₃₃ was 2 to 20% from the measured one, and a soft crystal's coefficients, or those whose electrons' and atoms' parts largely cancel, can be much further off; none of those tests used our PAW files with 4f in the core."}, "notes": ["The coefficients are the independent ones of one domain, in Voigt's notation, with x along a and y in the plane of a and b. e is for a held strain, and d for a free crystal. Both change sign in the inverted crystal.", "The remaining notes are on the crystal's structure and ground state.", "Nd is calculated as trivalent, with its 4f electrons held in the core, so their moment and levels are left out. Its PAW file is pslibrary's, regenerated with an added f projector that was set by agreement with VASP.", "The gap in r²SCAN is usually too narrow, but the 4f levels that are left out, above all Pr's and Tb's, can really lie inside a wide gap, and make the real one narrower still."], "values": {"largest_longitudinal_e_C_per_m2": 0.46, "largest_longitudinal_d_pC_per_N": 2.6, "largest_shear_d_pC_per_N": 4.7, "size_of_hydrostatic_d_pC_per_N": 0.0, "largest_longitudinal_g_mV_m_per_N": 27.9, "largest_thickness_coupling_k2_percent": 0.8, "largest_shear_thickness_coupling_k2_percent": 2.0, "largest_clamped_film_e31f_C_per_m2": 0.45, "largest_harvesting_figure_GPa": 2.3, "e_C_per_m2": {"e14": 0.4, "e36": 0.39}, "d_pC_per_N": {"d14": 4.8, "d36": 4.0}, "elastic_constants_GPa": {"C11": 301, "C12": 118, "C13": 100, "C33": 268, "C44": 84.6, "C66": 98.0}}, "structure": {"cell": {"a": 7.471, "c": 4.872}, "sites": [["Nd", "4e", 0.1604, 0.6604, 0.494], ["Be", "4e", 0.365, 0.865, 0.0359], ["Si", "2a", 0, 0, 0], ["O", "2c", 0, 0.5, 0.8312], ["O", "4e", 0.3592, 0.8592, 0.7128], ["O", "8f", 0.0766, 0.1641, 0.8103]], "relaxed_in": "r²SCAN", "starting_structure": "a measured one from the Crystallography Open Database"}, "ground_state": {"method": "r²SCAN", "program": "our DFT code", "energy_above_hull_meV_per_atom": 0, "magnetic_order_without_4f_moments": "none"}, "notes_on_the_results": {"notes": ["The longitudinal e is largest in size along (x, y, z) = (0.58, 0.58, 0.58), at +0.46 C/m². Of that, +0.05 comes from the electrons with the atoms held, and +0.41 from the atoms' shifts.", "A plate's most nearly longitudinal thickness vibration has a coupling k² of up to 0.8%, with the plate's normal along (x, y, z) = (0.56, 0.56, 0.61). Along it, the static permittivity with the cell held is 10.3, and the stiffness against stretching is 284 GPa. A shear thickness vibration's k² is up to 2.0%, with the normal along the lattice's [110]. Its motion is along (x, y, z) = (0.00, 0.00, 1.00), with an e of 0.40 C/m² in size and a stiffness at zero field of 84.6 GPa. The static permittivity along that normal is 10.7.", "In a film that its substrate holds in the plane, the transverse coefficient e₃₁,f, which is the charge on its faces for a stretch in the plane, is up to 0.45 C/m² in size, with the film's normal along (x, y, z) = (0.42, 0.79, 0.44). With that normal, e₃₁,f is −0.45 C/m² for a stretch along (x, y, z) = (0.71, 0.01, −0.71), against −0.15 for one across that. Of the −0.45, −0.05 comes from the electrons with the atoms held, and −0.40 from the atoms' shifts, to which the vibration at 193 cm⁻¹ (51% O, 28% Nd and 16% Si, by kinetic energy) gives −0.25. The harvesting figure e₃₁,f²/ε is up to 2.3 GPa, with the normal along (x, y, z) = (0.40, 0.40, 0.82), where the film's relative permittivity is 10.0.", "In size, the largest longitudinal d is 2.6 pC/N, along (x, y, z) = (0.58, 0.58, 0.58). The largest voltage coefficient g of a plate with electrodes on its faces, which is d over the free crystal's permittivity, both along its normal, is 27.9 mV m/N, along (x, y, z) = (0.57, 0.57, 0.59). The largest shear coefficient of any cut is 4.7 pC/N in size, with the field along a, and the shear in the plane normal to the field. The crystal isn't polar, so an equal pressure on all sides gives no polarisation."]}, "run_times": {"this_property": ["Our DFT code, r²SCAN DFPT Γ-point phonons, permittivity and Born charges with their ground state (24 atoms, 45 k-points, 96-point k-mesh for the field's response in a reduced basis): 6.6 min on 16 vCPUs (Intel Xeon).", "Our DFT code, r²SCAN single point with Berry-phase polarisation, 5 runs (24 atoms, 80 k-points): 45 to 73 s each on 4 vCPUs (Intel Xeon), summing to 4.9 min.", "Together these used 2.1 vCPU-hours."]}}